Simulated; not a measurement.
{"material": "Al₀.₆₂₅Ga₀.₃₇₅N/Al₀.₀₆₂₅Ga₀.₉₃₇₅N on GaN(0001)", "family": "junctions of wurtzite nitrides and oxides", "design": {"substrate": "GaN", "face": "0001", "first": "Al0.625Ga0.375N", "second": "Al0.0625Ga0.9375N"}, "junction": "Al₀.₆₂₅Ga₀.₃₇₅N/Al₀.₀₆₂₅Ga₀.₉₃₇₅N on GaN(0001)", "substrate": "GaN", "face": "0001", "method": "VASP. Each layer is strained to the substrate's lattice and relaxed in r²SCAN+rVV10. Its band edges are HSE06's, plus the shift that spin–orbit coupling gives the valence edge in r²SCAN. A superlattice of the two, relaxed in r²SCAN, lines them up. An alloy's conduction edge is the centre of its lowest unfolded valley.", "check_against_measurements": {"summary": "Against ten measured wurtzite junctions, all with GaN or ZnO as one side, changes in the barrier for holes were worse than predicting none. That comes from ScAlN on GaN, which missed a second-hand value (Jin et al., 2020, as quoted by Lonergan et al., 2026) by 0.79 eV. Our DFT code gives the same barrier within 0.01, and the cause is unchecked. Scandium was left out of these rules after that was seen. The other nine missed by 0.07 on average, where their measured barriers average only 0.11 and none is over 0.25, so they miss the bar too. Of four barriers for electrons, two came out at about half the measured value, and one at over twice it. Larger barriers are unchecked, and the gaps weren't scored.", "properties": {"barrier for electrons": {"bar": "missed, with only four measured junctions against the six needed, which were 0.18 eV off on barriers that average 0.33", "least_change_taken_as_resolved": "0.35 eV"}, "barrier for holes": {"bar": "missed, with an error in a change of 0.25 eV, or 0.09 without one junction with scandium, where predicting no change has 0.17 and the bar is half of that", "least_change_taken_as_resolved": "0.35 eV"}}, "failed": {"barrier for holes, counting one junction with scandium, which was then left out of the family": "an error in a change of 0.25 eV, against a bar of 0.09 and 0.17 for predicting no change"}}, "limits": "The atoms are at rest and the interfaces abrupt. Each layer is taken as coherent and uniform, whether or not it could be grown so. This method's gaps are mostly too small, by up to about 0.3 eV in cubic III–V compounds, 0.5 in cubic II–VI ones and 0.9 in ZnO, so it can close a narrow gap that is really open. On this polar face the layers' polarisation gives them fields. The barriers are the steps at the interfaces, without those. An alloy's small cell can split its top valence bands without any strain, which lifts its valence edge. The small cell also mixes the valleys, so the conduction edge can lie 0.3 eV above the cell's lowest level, and is then uncertain by about 0.1. The line-up is the mean over two cuts of the alloy's cell, of which the first is shown.", "definition": "A barrier is the step in energy that a carrier meets in passing from the first layer into the second, as the mean of the superlattice's two interfaces. For electrons it is the second layer's conduction edge less the first's, and for holes the first layer's valence edge less the second's.", "barriers_eV": {"HSE06": {"electrons": -0.66, "holes": -0.302}, "HSE06 with spin–orbit coupling": {"electrons": -0.66, "holes": -0.304}}, "alignment_as_calculated": "of type I, with both carriers in the second layer, though its smaller barrier is near enough to zero for the method's error to change the type", "fields_along_0001_in_the_superlattices_layers_MV_per_cm": [2.9, -2.8], "first_layer": {"material": "Al0.625Ga0.375N", "cell": "one special quasirandom structure of 32 atoms", "unstrained_a_by_Vegards_law_A": 3.132, "mean_strain_in_plane_percent": 1.6, "strain_along_growth_axis_percent": -0.67, "mean_tensile_stress_in_plane_GPa": 7.4, "mean_bond_lengths_A": {"Al–N": 1.909, "Ga–N": 1.958}, "band_gap_eV": {"HSE06": 4.31, "HSE06 with spin–orbit coupling": 4.31}, "HSE06_valleys_above_conduction_edge_eV": {"Γ": [0.0], "U": [1.48, 1.5, 1.48], "K": [2.02], "M": [2.07, 2.17, 2.07]}, "r2SCAN_splitting_of_top_two_valence_bands_by_strain_and_the_cells_low_symmetry_eV": 0.2, "structure_before_relaxing": {"cell_A": [[6.364, 0.0, 0.0], [-3.182, 5.511, 0.0], [0.0, 0.0, 10.002]], "symbols": ["Al", "N", "Al", "N", "Al", "N", "Ga", "N", "Al", "N", "Ga", "N", "Ga", "N", "Al", "N", "Al", "N", "Al", "N", "Al", "N", "Ga", "N", "Al", "N", "Ga", "N", "Ga", "N", "Al", "N"], "positions_A": [[0.0, 1.837, 1.25], [0.0, 1.837, 3.126], [1.591, 0.919, 3.751], [1.591, 0.919, 0.625], [0.0, 1.837, 6.252], [0.0, 1.837, 8.127], [1.591, 0.919, 8.752], [1.591, 0.919, 5.626], [-1.591, 4.593, 1.25], [-1.591, 4.593, 3.126], [0.0, 3.674, 3.751], [0.0, 3.674, 0.625], [-1.591, 4.593, 6.252], [-1.591, 4.593, 8.127], [0.0, 3.674, 8.752], [0.0, 3.674, 5.626], [3.182, 1.837, 1.25], [3.182, 1.837, 3.126], [4.773, 0.919, 3.751], [4.773, 0.919, 0.625], [3.182, 1.837, 6.252], [3.182, 1.837, 8.127], [4.773, 0.919, 8.752], [4.773, 0.919, 5.626], [1.591, 4.593, 1.25], [1.591, 4.593, 3.126], [3.182, 3.674, 3.751], [3.182, 3.674, 0.625], [1.591, 4.593, 6.252], [1.591, 4.593, 8.127], [3.182, 3.674, 8.752], [3.182, 3.674, 5.626]]}, "structure_after_relaxing": {"cell_A": [[6.364, 0.0, 0.0], [-3.182, 5.511, 0.0], [0.0, 0.0, 10.031]], "symbols": ["Al", "N", "Al", "N", "Al", "N", "Ga", "N", "Al", "N", "Ga", "N", "Ga", "N", "Al", "N", "Al", "N", "Al", "N", "Al", "N", "Ga", "N", "Al", "N", "Ga", "N", "Ga", "N", "Al", "N"], "positions_A": [[0.0, 1.837, 1.245], [0.0, 1.796, 3.141], [1.591, 0.921, 3.728], [1.591, 0.924, 0.697], [-0.0, 1.832, 6.235], [-0.0, 1.876, 8.135], [1.591, 0.928, 8.77], [1.591, 0.957, 5.64], [-1.591, 4.59, 1.218], [-1.591, 4.634, 3.114], [-0.0, 3.675, 3.722], [0.0, 3.665, 0.653], [-1.591, 4.598, 6.261], [-1.591, 4.555, 8.224], [0.0, 3.667, 8.777], [0.0, 3.638, 5.671], [3.182, 1.837, 1.245], [3.182, 1.796, 3.141], [4.773, 0.921, 3.727], [4.773, 0.924, 0.697], [3.182, 1.832, 6.235], [3.182, 1.876, 8.135], [4.773, 0.928, 8.77], [4.773, 0.957, 5.64], [1.591, 4.59, 1.218], [1.591, 4.634, 3.114], [3.182, 3.675, 3.722], [3.182, 3.665, 0.653], [1.591, 4.598, 6.261], [1.591, 4.555, 8.224], [3.182, 3.667, 8.777], [3.182, 3.638, 5.671]]}}, "second_layer": {"material": "Al0.0625Ga0.9375N", "cell": "one special quasirandom structure of 32 atoms", "unstrained_a_by_Vegards_law_A": 3.177, "mean_strain_in_plane_percent": 0.16, "strain_along_growth_axis_percent": -0.05, "mean_tensile_stress_in_plane_GPa": 0.8, "mean_bond_lengths_A": {"Al–N": 1.897, "Ga–N": 1.948}, "band_gap_eV": {"HSE06": 3.349, "HSE06 with spin–orbit coupling": 3.346}, "HSE06_valleys_above_conduction_edge_eV": {"Γ": [0.0], "U": [2.1, 2.1, 2.1], "K": [2.98], "M": [3.01, 3.01, 3.01]}, "r2SCAN_splitting_of_top_two_valence_bands_by_strain_and_the_cells_low_symmetry_eV": 0.004, "structure_before_relaxing": {"cell_A": [[6.364, 0.0, 0.0], [-3.182, 5.511, 0.0], [0.0, 0.0, 10.326]], "symbols": ["Al", "N", "Ga", "N", "Ga", "N", "Ga", "N", "Ga", "N", "Ga", "N", "Ga", "N", "Ga", "N", "Ga", "N", "Ga", "N", "Ga", "N", "Ga", "N", "Ga", "N", "Ga", "N", "Ga", "N", "Ga", "N"], "positions_A": [[0.0, 1.837, 1.291], [0.0, 1.837, 3.227], [1.591, 0.919, 3.872], [1.591, 0.919, 0.645], [0.0, 1.837, 6.454], [0.0, 1.837, 8.39], [1.591, 0.919, 9.035], [1.591, 0.919, 5.809], [-1.591, 4.593, 1.291], [-1.591, 4.593, 3.227], [0.0, 3.674, 3.872], [0.0, 3.674, 0.645], [-1.591, 4.593, 6.454], [-1.591, 4.593, 8.39], [0.0, 3.674, 9.035], [0.0, 3.674, 5.809], [3.182, 1.837, 1.291], [3.182, 1.837, 3.227], [4.773, 0.919, 3.872], [4.773, 0.919, 0.645], [3.182, 1.837, 6.454], [3.182, 1.837, 8.39], [4.773, 0.919, 9.035], [4.773, 0.919, 5.809], [1.591, 4.593, 1.291], [1.591, 4.593, 3.227], [3.182, 3.674, 3.872], [3.182, 3.674, 0.645], [1.591, 4.593, 6.454], [1.591, 4.593, 8.39], [3.182, 3.674, 9.035], [3.182, 3.674, 5.809]]}, "structure_after_relaxing": {"cell_A": [[6.364, 0.0, 0.0], [-3.182, 5.511, 0.0], [0.0, 0.0, 10.33]], "symbols": ["Al", "N", "Ga", "N", "Ga", "N", "Ga", "N", "Ga", "N", "Ga", "N", "Ga", "N", "Ga", "N", "Ga", "N", "Ga", "N", "Ga", "N", "Ga", "N", "Ga", "N", "Ga", "N", "Ga", "N", "Ga", "N"], "positions_A": [[-0.0, 1.837, 1.282], [-0.0, 1.837, 3.179], [1.585, 0.922, 3.859], [1.556, 0.939, 0.671], [0.0, 1.837, 6.452], [-0.0, 1.837, 8.399], [1.588, 0.92, 9.043], [1.589, 0.92, 5.811], [-1.59, 4.594, 1.284], [-1.591, 4.593, 3.234], [-0.0, 3.667, 3.859], [0.0, 3.634, 0.671], [-1.589, 4.594, 6.45], [-1.588, 4.594, 8.404], [-0.0, 3.671, 9.043], [-0.0, 3.672, 5.811], [3.182, 1.836, 1.284], [3.182, 1.837, 3.234], [4.779, 0.922, 3.859], [4.808, 0.939, 0.671], [3.182, 1.835, 6.45], [3.182, 1.834, 8.404], [4.776, 0.92, 9.043], [4.775, 0.92, 5.811], [1.59, 4.594, 1.284], [1.591, 4.593, 3.234], [3.182, 3.674, 3.868], [3.182, 3.674, 0.65], [1.589, 4.594, 6.45], [1.588, 4.594, 8.404], [3.182, 3.674, 9.033], [3.182, 3.674, 5.82]]}}, "superlattice_before_relaxing": {"cell_A": [[6.364, 0.0, 0.0], [-3.182, 5.511, 0.0], [0.0, 0.0, 30.542]], "symbols": ["Al", "N", "Al", "N", "Al", "N", "Ga", "N", "Al", "N", "Ga", "N", "Ga", "N", "Al", "N", "Al", "N", "Al", "N", "Al", "N", "Ga", "N", "Al", "N", "Ga", "N", "Ga", "N", "Al", "N", "Al", "N", "Al", "N", "Al", "N", "Ga", "N", "Al", "N", "Al", "N", "Al", "N", "Ga", "N", "Al", "N", "Ga", "N", "Ga", "N", "Ga", "N", "Ga", "N", "Ga", "N", "Ga", "N", "Ga", "N", "Ga", "N", "Ga", "N", "Ga", "N", "Ga", "N", "Ga", "N", "Ga", "N", "Ga", "N", "Ga", "N", "Al", "N", "Ga", "N", "Ga", "N", "Ga", "N", "Ga", "N", "Ga", "N", "Ga", "N", "Ga", "N"], "positions_A": [[0.0, 1.837, 1.245], [0.0, 1.796, 3.141], [1.591, 0.921, 3.728], [1.591, 0.924, 0.697], [0.0, 1.832, 6.235], [-0.0, 1.876, 8.135], [1.591, 0.928, 8.77], [1.591, 0.957, 5.64], [-1.591, 4.59, 1.218], [-1.591, 4.634, 3.114], [-0.0, 3.675, 3.722], [0.0, 3.665, 0.653], [-1.591, 4.598, 6.261], [-1.591, 4.555, 8.224], [0.0, 3.667, 8.777], [0.0, 3.638, 5.671], [3.182, 1.837, 1.245], [3.182, 1.796, 3.141], [4.773, 0.921, 3.727], [4.773, 0.924, 0.697], [3.182, 1.832, 6.235], [3.182, 1.876, 8.135], [4.773, 0.928, 8.77], [4.773, 0.957, 5.64], [1.591, 4.59, 1.218], [1.591, 4.634, 3.114], [3.182, 3.675, 3.722], [3.182, 3.665, 0.653], [1.591, 4.598, 6.261], [1.591, 4.555, 8.224], [3.182, 3.667, 8.777], [3.182, 3.638, 5.671], [0.0, 1.837, 11.276], [0.0, 1.796, 13.172], [1.591, 0.921, 13.758], [1.591, 0.924, 10.727], [-1.591, 4.59, 11.249], [-1.591, 4.634, 13.144], [-0.0, 3.675, 13.753], [0.0, 3.665, 10.684], [3.182, 1.837, 11.276], [3.182, 1.796, 13.172], [4.773, 0.921, 13.758], [4.773, 0.924, 10.727], [1.591, 4.59, 11.249], [1.591, 4.634, 13.144], [3.182, 3.675, 13.753], [3.182, 3.665, 10.684], [-0.0, 1.837, 16.328], [-0.0, 1.837, 18.225], [1.585, 0.922, 18.905], [1.556, 0.939, 15.717], [0.0, 1.837, 21.498], [-0.0, 1.837, 23.445], [1.588, 0.92, 24.09], [1.589, 0.92, 20.857], [-1.59, 4.594, 16.33], [-1.591, 4.593, 18.28], [-0.0, 3.667, 18.905], [-0.0, 3.634, 15.717], [-1.589, 4.594, 21.496], [-1.588, 4.594, 23.45], [-0.0, 3.671, 24.09], [-0.0, 3.672, 20.857], [3.182, 1.836, 16.33], [3.182, 1.837, 18.28], [4.779, 0.922, 18.905], [4.808, 0.939, 15.717], [3.182, 1.835, 21.496], [3.182, 1.834, 23.45], [4.776, 0.92, 24.09], [4.775, 0.92, 20.857], [1.59, 4.594, 16.33], [1.591, 4.593, 18.28], [3.182, 3.674, 18.914], [3.182, 3.674, 15.696], [1.589, 4.594, 21.496], [1.588, 4.594, 23.45], [3.182, 3.674, 24.079], [3.182, 3.674, 20.866], [-0.0, 1.837, 26.658], [-0.0, 1.837, 28.555], [1.585, 0.922, 29.235], [1.556, 0.939, 26.047], [-1.59, 4.594, 26.661], [-1.591, 4.593, 28.611], [-0.0, 3.667, 29.235], [-0.0, 3.634, 26.047], [3.182, 1.836, 26.661], [3.182, 1.837, 28.611], [4.779, 0.922, 29.235], [4.808, 0.939, 26.047], [1.59, 4.594, 26.661], [1.591, 4.593, 28.611], [3.182, 3.674, 29.245], [3.182, 3.674, 26.026]]}, "superlattice_after_relaxing": {"cell_A": [[6.364, 0.0, 0.0], [-3.182, 5.511, 0.0], [0.0, 0.0, 30.542]], "symbols": ["Al", "N", "Al", "N", "Al", "N", "Ga", "N", "Al", "N", "Ga", "N", "Ga", "N", "Al", "N", "Al", "N", "Al", "N", "Al", "N", "Ga", "N", "Al", "N", "Ga", "N", "Ga", "N", "Al", "N", "Al", "N", "Al", "N", "Al", "N", "Ga", "N", "Al", "N", "Al", "N", "Al", "N", "Ga", "N", "Al", "N", "Ga", "N", "Ga", "N", "Ga", "N", "Ga", "N", "Ga", "N", "Ga", "N", "Ga", "N", "Ga", "N", "Ga", "N", "Ga", "N", "Ga", "N", "Ga", "N", "Ga", "N", "Ga", "N", "Ga", "N", "Al", "N", "Ga", "N", "Ga", "N", "Ga", "N", "Ga", "N", "Ga", "N", "Ga", "N", "Ga", "N"], "positions_A": [[-0.0, 1.831, 1.234], [-0.0, 1.793, 3.129], [1.591, 0.923, 3.729], [1.588, 0.922, 0.662], [-0.0, 1.834, 6.24], [0.0, 1.878, 8.136], [1.591, 0.929, 8.779], [1.591, 0.959, 5.637], [-1.591, 4.598, 1.222], [-1.59, 4.638, 3.111], [0.0, 3.674, 3.72], [-0.0, 3.669, 0.673], [-1.591, 4.598, 6.265], [-1.591, 4.555, 8.225], [-0.0, 3.668, 8.786], [-0.0, 3.638, 5.667], [3.182, 1.831, 1.228], [3.182, 1.792, 3.125], [4.773, 0.923, 3.729], [4.776, 0.922, 0.662], [3.182, 1.834, 6.24], [3.182, 1.878, 8.137], [4.773, 0.929, 8.779], [4.773, 0.959, 5.637], [1.591, 4.598, 1.222], [1.59, 4.638, 3.111], [3.182, 3.673, 3.718], [3.182, 3.672, 0.678], [1.591, 4.598, 6.265], [1.591, 4.555, 8.225], [3.182, 3.668, 8.788], [3.182, 3.638, 5.665], [-0.0, 1.839, 11.284], [-0.0, 1.797, 13.174], [1.588, 0.92, 13.768], [1.591, 0.924, 10.732], [-1.59, 4.59, 11.262], [-1.588, 4.632, 13.152], [-0.0, 3.672, 13.777], [-0.0, 3.666, 10.687], [3.182, 1.837, 11.288], [3.182, 1.795, 13.182], [4.776, 0.92, 13.768], [4.773, 0.924, 10.732], [1.59, 4.59, 11.262], [1.588, 4.632, 13.152], [3.182, 3.675, 13.767], [3.182, 3.666, 10.69], [0.0, 1.83, 16.306], [0.0, 1.832, 18.213], [1.585, 0.922, 18.896], [1.555, 0.939, 15.672], [0.0, 1.837, 21.494], [0.0, 1.837, 23.45], [1.588, 0.919, 24.09], [1.589, 0.92, 20.857], [-1.59, 4.602, 16.322], [-1.591, 4.595, 18.277], [0.0, 3.664, 18.889], [-0.0, 3.635, 15.731], [-1.589, 4.593, 21.489], [-1.588, 4.594, 23.453], [0.0, 3.671, 24.09], [0.0, 3.67, 20.853], [3.182, 1.828, 16.309], [3.182, 1.833, 18.27], [4.779, 0.922, 18.896], [4.809, 0.939, 15.672], [3.182, 1.834, 21.492], [3.182, 1.833, 23.455], [4.776, 0.919, 24.09], [4.775, 0.92, 20.857], [1.59, 4.602, 16.322], [1.591, 4.595, 18.277], [3.182, 3.672, 18.9], [3.182, 3.675, 15.711], [1.589, 4.593, 21.489], [1.588, 4.594, 23.453], [3.182, 3.674, 24.076], [3.182, 3.673, 20.863], [0.0, 1.837, 26.66], [0.0, 1.837, 28.562], [1.584, 0.923, 29.239], [1.556, 0.938, 26.056], [-1.59, 4.592, 26.663], [-1.591, 4.592, 28.622], [-0.0, 3.665, 29.246], [-0.0, 3.633, 26.055], [3.182, 1.836, 26.661], [3.182, 1.837, 28.618], [4.78, 0.923, 29.239], [4.808, 0.938, 26.056], [1.59, 4.592, 26.663], [1.591, 4.592, 28.622], [3.182, 3.672, 29.254], [3.182, 3.674, 26.032]]}, "run_times": ["r²SCAN+rVV10 relaxation of a strained layer in VASP, 2 runs (32 atoms): 1,132 to 1,335 s each on 16 vCPUs (Intel Xeon).", "r²SCAN and HSE06 levels of a strained layer in VASP, 2 runs (32 atoms): 1,688 to 3,605 s each on 16 vCPUs (AMD EPYC).", "r²SCAN levels of a strained layer, without and with spin–orbit coupling, in VASP, 2 runs (32 atoms): 682 to 864 s each on 16 vCPUs (Intel Xeon).", "r²SCAN relaxation of the superlattice in VASP, 2 runs (96 atoms): 1,091 to 1,100 s each on 60 vCPUs (AMD EPYC)."]}